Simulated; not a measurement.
{"formula": "CsNi(CN)2Br", "space_group": "I4/mmm", "property": "effective masses", "method": {"name": "r²SCAN without spin–orbit coupling or phonons, as the bare bands' conductivity masses, averaged over each edge's carriers at 300 K", "program": "The DFT code and BoltzTraP2 26.3.1", "known_error": "We have no test on magnets or on bands as narrow as its electrons', whose masses depend strongly on the functional, and whose real carriers often hop as small polarons."}, "notes": ["A carrier's mass is the harmonic mean over directions.", "The distance to the next band is the least at one k-point, among the states within 0.1 eV of the edge.", "The masses are averaged over magnetic domains.", "The moments are held in their order, which a real crystal may have lost at 300 K. Another order, even of nearly the same energy, can halve or double a heavy mass.", "The remaining notes are on the crystal's structure and ground state.", "r²SCAN can choose the wrong magnetic order, or give one to a crystal that really has none."], "caution": "Some of these results are doubtful; see the notes after them.", "values": {"electron_mass_mₑ": 7.2, "electron_masses_by_direction_mₑ": {"in the ab plane": 28, "along c": 2.9}, "electron_density_of_states_mass_mₑ": 7.5, "effective_density_of_conduction_states_at_300_K_per_cm3": 5.2e+20, "distance_to_the_next_conduction_band_of_its_spin_eV": 0.55, "hole_mass_mₑ": 1.5, "hole_masses_by_direction_mₑ": {"in the ab plane": 9.8, "along c": 0.58}, "hole_density_of_states_mass_mₑ": 3.2, "effective_density_of_valence_states_at_300_K_per_cm3": 1.4e+20, "distance_to_the_next_valence_band_of_its_spin_eV": 0.19}, "structure": {"cell": {"a": 7.124, "c": 11.552}, "sites": [["Cs", "4d", 0, 0.5, 0.25], ["Ni", "2a", 0, 0, 0], ["Ni", "2b", 0, 0, 0.5], ["C", "8h", 0.1827, 0.1827, 0], ["N", "8h", 0.2981, 0.2981, 0], ["Br", "4e", 0, 0, 0.2734]], "relaxed_in": "r²SCAN", "starting_structure": "a calculated one from the Open Quantum Materials Database"}, "ground_state": {"method": "r²SCAN", "program": "dft", "energy_above_hull_meV_per_atom": 161, "magnetic_order": "antiferromagnetic"}, "notes_on_the_results": {"notes": ["The gap of these bands, 1.85 eV, is well under HSE06's, 3.64, but HSE06 can overstate the gaps of such compounds, so either may be the nearer.", "The magnetic cell is twice as large as the crystal's primitive cell. That folds the bands, so the next band can be the same one, brought from another wavevector.", "The remaining notes are on the crystal's structure and ground state.", "Without a U, the gap in r²SCAN of a compound with moments on an open d shell can be several times too narrow."]}, "run_times": {"this_property": ["r²SCAN single point with band energies, 6 runs (28 atoms, 64 k-points, spin-polarised): from 20 s (bands at 1 k-point) to 2.2 min (bands at 320 k-points) on 16 vCPUs (AMD EPYC), summing to 9.4 min.", "BoltzTraP2, band interpolation and Boltzmann transport (28 atoms, 6 bands, 508 irreducible k-points): 3 s on 4 vCPUs (Intel Xeon).", "Together these used 2.5 vCPU-hours."]}}